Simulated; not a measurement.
{"formula": "CeNi5", "space_group": "P6/mmm", "property": "orbital make-up of the electronic states", "method": {"name": "r²SCAN, with Löwdin's projections of the states", "program": "our DFT code", "known_error": "In our tests on 61 crystals, our DFT code and VASP agreed within 0.05 eV on a centre and 1 point on a share nine times in ten, but another choice of orbitals often changes a share by 10 to 60% of itself, and typically moves a centre by 0.1 eV, or by 0.3 for an early metal's d and 0.7 for a metal's p."}, "notes": ["Our DFT code projects the states on free atoms' orbitals, made orthogonal by Löwdin's method, and our own script averages over energy, so counts and shares are approximate.", "A shell's centre is the mean energy of the middle 80% of its filled states, over all its element's atoms, and its marks are the means around their 10% and 90% points. Its count includes its share of the bonds, so a formally empty shell has one too.", "Energies are from the Fermi level, and states are counted down to −12 eV, or −17 for Ce 5d. A shell may have gaps between its marks, so its centre is a mean and needn't be a level. Weight in a distant band can pull a mark far out, and the centre too.", "Densities of states are of both spins, and are converged to about 5%, except beside narrow peaks and in dips. Those at the Fermi level are averaged over about 0.1 eV, so beside a steep edge they take in its tail.", "The rest of the states lies in shells that aren't named, such as most elements' outer s, or in no orbital, as between the atoms. Most metals' empty p shells aren't projected on, so their neighbours' counts and shares take in part of that weight.", "The d shell of Ce is wide enough to take in part of the neighbours' states, so its weight in the filled states and at the Fermi level can be too high.", "These states are calculated without spin–orbit coupling, which would split Ce 4f.", "The remaining notes are on the crystal's structure and ground state.", "r²SCAN leaves the 4f electron of trivalent Ce at the Fermi level, which can make an insulator a metal. A partly filled 4f shell has several states in r²SCAN, and a calculation can end in one that is up to 0.1 eV per atom above the lowest."], "caution": "The crystal's structure or ground state is in some doubt; see the notes after the results.", "values": {"filled_shells": {"Ce 5d": {"electrons_per_atom": 2.8, "centre_eV": -3.09, "lower_mark_eV": -5.3, "upper_mark_eV": -1.0}, "Ce 4f": {"electrons_per_atom": 1.1, "centre_eV": -1.21, "lower_mark_eV": -3.1, "upper_mark_eV": -0.2}, "Ni 3d": {"electrons_per_atom": 8.8, "centre_eV": -2.11, "lower_mark_eV": -3.7, "upper_mark_eV": -0.8}}, "states_at_the_fermi_level_per_eV_per_atom": 0.83, "mean_states_per_eV_per_atom_in_ranges_from_the_fermi_level": {"−1.5 to 0 eV": 1.93, "−0.3 to 0 eV": 0.71, "0 to 0.3 eV": 1.11, "0 to 1.5 eV": 1.99}, "shares_at_the_fermi_level_percent": {"Ni 3d": 61, "Ce 4f": 19, "Ce 5d": 7, "the rest": 13}, "states_at_the_fermi_level_per_eV_per_atom_of_its_element": {"Ce 5d": 0.35, "Ce 4f": 0.95, "Ni 3d": 0.61}}, "structure": {"cell": {"a": 4.846, "c": 3.949}, "sites": [["Ce", "1a", 0, 0, 0], ["Ni", "2c", "1/3", "2/3", 0], ["Ni", "3g", 0.5, 0, 0.5]], "relaxed_in": "r²SCAN", "starting_structure": "a measured one from the Crystallography Open Database"}, "ground_state": {"method": "r²SCAN", "program": "our DFT code", "energy_above_hull_meV_per_atom": 0, "magnetic_order": "ferrimagnetic"}, "notes_on_the_results": {"notes": ["Within 1.5 eV of the Fermi level the density of states, per eV and atom and averaged over about 0.1 eV, is highest (3.79) at +0.85 eV. It stays above half of that from +0.33 to +1.08 eV. Within 1.5 eV of the Fermi level it is lowest (0.65) at +1.45 eV.", "The remaining notes are on the crystal's structure and ground state.", "DFT often gives a metal weak moments that the real one lacks, so this one's may not be real."]}, "run_times": {"this_property": ["Our DFT code, r²SCAN single point with density of states (6 atoms, 9×9×9 k-mesh, 4,352-point k-mesh for the density of states, spin-polarised): 31 s on 16 vCPUs (AMD EPYC)."]}}